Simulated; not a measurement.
{"formula": "Ti2Co2Pt", "space_group": "Cmcm", "property": "relaxed structure and formation energy", "method": {"name": "r²SCAN", "program": "dft", "known_error": "On magnetic metals in our tests, it missed measured formation enthalpies by 0.08 eV per atom and volumes by 2% on average. Its competing phases and elements may have used any of our builds. Put on one zero, their energies agreed within 0.13 meV per atom in nine of ten, but about one magnetic run in fifty ended in another state."}, "notes": ["A learned potential took the relaxation's first steps, and DFT finished it. No distortion of lower symmetry was looked for, except any that an order of spins or orbitals brings, so the crystal may be unstable against one.", "The values with spin–orbit coupling rest on a further run, with no atom moved and the spins started along c. All the others leave it out.", "The hull is built from a list of measured and predicted phases of these elements, in the same method. Most of those were relaxed by a learned potential and then loosely by DFT, which in a few left the potential's cell as it was.", "In our tests the cohesive energies of 22 transition metals missed by 0.4 eV per atom on average, and a compound carries its elements' errors in proportion.", "The states at the Fermi level are averaged over about 0.1 eV.", "The formation energy is relative to ω-Ti (lower in r²SCAN than its usual form), ferromagnetic fcc Co (lower in r²SCAN than its usual form) and fcc Pt.", "Our list of phases has no other structure of this formula, so none was compared.", "r²SCAN puts the magnetic metals Cr, Fe and Co too low in energy beside many of their compounds, so one that has been made can seem unstable, most of all where that element is among its competing phases. In our tests, the formation energies of CoSb, Co₂P, Zr₂Co, HfCo₂, FeGe, FeSi and Cr₃Si lay about 0.1 to 0.2 eV per atom above measured ones, but those of Pt's alloys with Cr or Fe (CrPt₃, FePt, FePt₃ and Fe₃Pt) lay about as far below.", "r²SCAN can give a metal moments that are too large, or that the real one lacks, and can choose the wrong order."], "structure": {"cell": {"a": 13.657, "b": 4.575, "c": 4.343}, "sites": [["Ti", "8g", 0.1171, 0.2194, 0.25], ["Co", "8g", 0.2054, 0.6743, 0.25], ["Pt", "4c", 0, 0.7169, 0.25]], "relaxed_in": "r²SCAN", "before_relaxation": {"source": "a calculated one, made by putting other elements into a structure from the Materials Project or the Crystallography Open Database and relaxing it with the learned potential PET-OMat", "space_group": "Cmcm", "cell": {"a": 13.805, "b": 4.544, "c": 4.343}, "sites": [["Ti", "8g", 0.1183, 0.2234, 0.25], ["Co", "8g", 0.2053, 0.6773, 0.25], ["Pt", "4c", 0, 0.7233, 0.25]]}}, "values": {"formation_energy_eV_per_atom": -0.511, "energy_above_hull_meV_per_atom": 54, "cohesive_energy_eV_per_atom": 5.41, "band_gap_eV": 0.0, "states_at_fermi_level_per_eV_per_atom": 0.42, "unenhanced_sommerfeld_coefficient_mJ_per_K2_per_mol_of_atoms": 1.0, "density_g_per_cm3": 10.01, "volume_Å3_per_atom": 13.57, "magnetic_order": "antiferromagnetic", "kind_of_order_is_decided_in_this_method": true, "net_moment_μB_per_formula_unit": 0.0, "formation_energy_with_spin_orbit_eV_per_atom": -0.507, "band_gap_with_spin_orbit_eV": 0.0, "states_at_fermi_level_with_spin_orbit_per_eV_per_atom": 0.42, "dimensions_of_bonding": 3, "is_polar": false, "nearest_neighbours_Å": {"Ti–Co": 2.4, "Ti–Pt": 2.71}, "neighbours": {"Ti": "5 Co at 2.40 to 2.77 Å, 4 Pt (2 at 2.71, 1 at 2.78 and 1 at 2.80 Å) and 3 Ti (2 at 2.96 and 1 at 3.20 Å)", "Co": "5 Ti at 2.40 to 2.77 Å, 6 Co (2 at 2.58, 2 at 2.59 and 2 at 2.69 Å) and 1 Pt at 2.81 Å [anticuboctahedron]", "Pt": "8 Ti (4 at 2.71, 2 at 2.78 and 2 at 2.80 Å), 2 Co at 2.81 Å and 2 Pt at 2.94 Å"}, "lowest_mixture_of_other_formulas": [{"formula": "TiCo", "space_group": "Pm-3m", "share_of_atoms": 0.4, "formation_energy_eV_per_atom": -0.408, "structure_is_from": "the Materials Project"}, {"formula": "TiPt", "space_group": "P2_1/m", "share_of_atoms": 0.4, "formation_energy_eV_per_atom": -1.005, "structure_is_by_analogy": true}, {"formula": "Co", "share_of_atoms": 0.2}], "energy_above_that_mixture_meV_per_atom": 54}, "run_times": {"relaxation_and_ground_state": ["r²SCAN single point, 2 runs (10 atoms, spin-polarised): 56 s (64 k-points) and 81 s (336 k-points, light settings) on 4 vCPUs (Intel Xeon).", "r²SCAN relaxation, 3 runs (spin-polarised): from 13 s (10 atoms, 270 k-points, 7 steps) to 1.7 min (20 atoms, 324 k-points, 5 steps) on 16 vCPUs, summing to 2.4 min.", "r²SCAN single point, 6 runs (10 atoms, light settings): from 18 s (336 k-points) to 81 s (336 k-points, spin-polarised) on 4 vCPUs (Intel Xeon), summing to 4.5 min.", "r²SCAN single point, 15 runs (spin-polarised): from 11 s (10 atoms, 336 k-points, light settings) to 90 s (10 atoms, 648 k-points) on 16 vCPUs, summing to 7.9 min.", "r²SCAN single point with band energies (20 atoms, 324 k-points, bands at 153 k-points, spin-polarised): 1.7 min on 16 vCPUs (Intel Xeon).", "r²SCAN single point with density of states (20 atoms, 96 k-points, 768-point k-mesh for the density of states, spin-polarised): 30 s on 16 vCPUs (AMD EPYC).", "r²SCAN+SOC single point with density of states (20 atoms, 96 k-points, 768-point k-mesh for the density of states): 2.1 min on 16 vCPUs (AMD EPYC).", "Together these used 4.4 vCPU-hours."]}}